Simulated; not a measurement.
{"formula": "SrPd3O6", "space_group": "Cmmm", "property": "plasma frequency and Fermi velocity", "method": {"name": "r²SCAN", "program": "The DFT code and BoltzTraP2 26.3.1", "known_error": "In our tests on 28 metals, its plasma frequencies missed the measured ones by 13% in the median and were mostly too high, most of all in the magnets Fe and FeSn, at 1.7 and 2.6 times the measured."}, "notes": ["BoltzTraP2 interpolated the bands from 682 irreducible k-points. The sums over the Fermi surface are at 300 K, without spin–orbit coupling. The plasma frequency is Drude's, unscreened. All electrons are taken to have one mean free path λ, which isn't calculated. Correlations that make electrons heavier are left out."], "caution": "Some of these results are doubtful; see the notes after them.", "structure": {"cell": {"a": 7.314, "b": 10.38, "c": 3.192}, "sites": [["Sr", "2a", 0, 0, 0], ["Pd", "2b", 0.5, 0, 0], ["Pd", "4f", 0.25, 0.25, 0.5], ["O", "4j", 0, 0.1751, 0.5], ["O", "8p", 0.201, 0.3695, 0]], "relaxed_in": "r²SCAN", "starting_structure": "a calculated one, made by putting other elements into a structure from the Materials Project or the Crystallography Open Database and relaxing it with the learned potential PET-OMat"}, "values": {"plasma_frequency_eV": 0.35, "rms_fermi_velocity_1e5_m_per_s": 1.02, "resistivity_times_mean_free_path_1e-16_ohm_m2": 439, "lowest_plasma_frequency_eV": 0.28, "highest_plasma_frequency_eV": 0.4, "resistivity_times_mean_free_path_along_best_axis_1e-16_ohm_m2": 348, "resistivity_times_mean_free_path_along_worst_axis_1e-16_ohm_m2": 690}, "ground_state": {"method": "r²SCAN", "program": "dft", "energy_above_hull_meV_per_atom": 0, "magnetic_order": "none"}, "notes_on_the_results": {"notes": ["The plasma frequency is 0.40 eV along a, 0.37 along c and 0.28 along b, with a root mean square of 0.35. On their own k-mesh, these sums have 0.056 states per eV and atom at the Fermi level.", "The resistivity times λ is 348 × 10⁻¹⁶ Ω m² along a, 398 along c and 690 along b, with a harmonic mean of 439.", "In this method it has few carriers, whose number rests on a slight overlap of the bands, so these figures are only rough.", "The remaining notes are on the crystal's structure and ground state.", "The ground state's bands, in r²SCAN, touch or overlap only slightly, and that functional can close a real gap."]}, "run_times": {"this_property": ["r²SCAN single point with band energies (10 atoms, 360 k-points, bands at 120 k-points): 19 s on 4 vCPUs (AMD EPYC).", "r²SCAN single point with band energies, 4 runs (10 atoms, 360 k-points): from 8 s (bands at 300 k-points) to 11 s (bands at 682 k-points) on 16 vCPUs (AMD EPYC), summing to 35 s.", "BoltzTraP2, band interpolation and Boltzmann transport, 3 runs (10 atoms, 4 bands): from 2 s (120 irreducible k-points) to 5 s (682 irreducible k-points) on 4 vCPUs (AMD EPYC), summing to 9 s.", "Together these used 11 vCPU-minutes."]}}